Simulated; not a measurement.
{"formula": "BaV2O4(SeO3)2·H2O", "space_group": "P2_1/c", "property": "Bader charges", "method": {"name": "r²SCAN, with Bader's analysis of the density", "program": "our DFT code", "known_error": "In our tests on over 100 crystals, our DFT code's and VASP's mean charges of an element differed by 0.01 e in the median, and by about 0.3 e at most, in perchlorates, where our DFT code's match a calculation with all the electrons."}, "notes": ["Sites are numbered by element in the order of the structure's list, and are given only where an element's atoms differ by 0.05 e or more.", "A Bader charge is not an oxidation state: in a salt it's usually smaller, and in an alloy it also counts how the atoms share the space.", "Our own script averages the atoms' charges, and gives any maximum of the density on a bond between two like atoms of a non-metal or metalloid to those atoms.", "The remaining notes are on the crystal's structure and ground state.", "The gap in r²SCAN is typically 20 to 30% too narrow, by our tests."], "structure": {"cell": {"a": 10.981, "b": 5.071, "c": 17.965, "beta": 91.75}, "sites": [["Ba", "4e", 0.1698, 0.2144, 0.4533], ["V", "4e", 0.0475, 0.2313, 0.1928], ["V", "4e", 0.4566, 0.2345, 0.8142], ["H", "4e", 0.4012, 0.1455, 0.0745], ["H", "4e", 0.4113, 0.0496, 0.5689], ["Se", "4e", 0.1563, 0.7609, 0.6081], ["Se", "4e", 0.2706, 0.7495, 0.8067], ["O", "4e", 0.0327, 0.5453, 0.6187], ["O", "4e", 0.0286, 0.5568, 0.2385], ["O", "4e", 0.0722, 0.0463, 0.5965], ["O", "4e", 0.1454, 0.6978, 0.8547], ["O", "4e", 0.1891, 0.1795, 0.2132], ["O", "4e", 0.1868, 0.7055, 0.5195], ["O", "4e", 0.3173, 0.0429, 0.8497], ["O", "4e", 0.365, 0.5289, 0.8543], ["O", "4e", 0.3663, 0.2005, 0.5499], ["O", "4e", 0.4423, 0.6934, 0.6209], ["O", "4e", 0.4791, 0.517, 0.2494]], "relaxed_in": "r²SCAN", "starting_structure": "a calculated one from the Materials Project"}, "values": {"mean_charges_e": {"Ba": 1.72, "V": 2.32, "H": 0.62, "Se": 2.09, "O": -1.07}, "charges_of_unlike_sites_e": {"O1": -1.12, "O2": -1.03, "O3": -1.16, "O4": -1.15, "O5": -0.83, "O6": -1.16, "O7": -1.13, "O8": -1.11, "O9": -1.23, "O10": -0.83, "O11": -1.03}, "mean_basin_volumes_Å3": {"Ba": 24.9, "V": 6.8, "H": 2.3, "Se": 14.6, "O": 15.7}}, "ground_state": {"method": "r²SCAN", "program": "our DFT code", "energy_above_hull_meV_per_atom": 0, "magnetic_order": "none"}, "run_times": {"this_property": ["Our DFT code, r²SCAN single point with Bader charges (72 atoms, 48 k-points): 54 s on 16 vCPUs (AMD EPYC)."]}}